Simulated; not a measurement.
{"formula": "Zn2GaO2N", "space_group": "Cmc2_1", "property": "point defect", "of": {"defect": "N on O's site"}, "method": {"name": "HSE06 supercell at one k-point, with the atoms held where r²SCAN left them after a search in PBEsol, and corrected for its size", "program": "VASP 6.6.1, with our DFT code for the band gap and the permittivities, and pydefect 0.10.1 for the correction", "known_error": "This sort of defect wasn't checked systematically, but donors' levels deeper than 0.1 eV were 0.3 eV from measured ones on average, and anion vacancies' 0.5 eV."}, "notes": ["Charges from +1 to −1 were calculated, in a supercell of 72 atoms whose images lie 9.6 Å apart. There, at one mean-value k-point, away from Γ, VASP relaxed nine defect structures with PBEsol, and then, with r²SCAN, the best at each charge that the defect held. A relaxation stops, often at its first step in the second functional, once it is predicted to gain under 4 meV more in the first or 8 meV in the second, and that gain is counted. One that runs out of steps may have up to 50 meV left. The size correction (after Kumagai and Oba) uses a static permittivity of 9.2 to 10.6 by axis.", "Each charge's spin was chosen at a k-point that splits degenerate levels, and in PBEsol unless another came close there, so a higher one may be the true one. Only the nearest neighbours are listed, so longer bonds may be left out.", "The remaining notes are on the crystal's structure and ground state.", "The gap of an oxide of Zn, Cd, In or tetravalent Sn in r²SCAN is often half the real one."], "caution": "Some of these results are doubtful; see the notes after them.", "values": {"host_band_gap_eV": 2.64, "stable_charges": [1, 0, -1], "transition_levels": [{"charges": "+1/0", "above_valence_band_eV": 0.15, "below_conduction_band_eV": 2.48}, {"charges": "0/-1", "above_valence_band_eV": 1.04, "below_conduction_band_eV": 1.6}]}, "structure": {"cell": {"a": 9.607, "b": 5.59, "c": 5.229}, "sites": [["Zn", "8b", 0.1613, 0.1707, 0], ["Ga", "4a", 0, 0.3443, 0.4941], ["O", "8b", 0.1602, 0.1729, 0.6118], ["N", "4a", 0, 0.3433, 0.1331]], "relaxed_in": "r²SCAN", "starting_structure": "a calculated one from the Alexandria database"}, "ground_state": {"method": "r²SCAN", "program": "our DFT code", "energy_above_hull_meV_per_atom": 18, "magnetic_order": "none"}, "notes_on_the_results": {"notes": ["VASP then ran HSE06 on four of the defect's structures and on the perfect cell, with the atoms held. Those are the states that were stable in r²SCAN or might become so, and the hybrid hasn't tested any other charge. The valence-band top is the perfect cell's highest level, moved by r²SCAN's step from its k-point to the true top, and the gap of 2.6 eV is HSE06's by our DFT code.", "As the Fermi level rises through the gap, the defect's charge goes from +1 to 0, then −1. (+1/0) lies 0.15 eV above the valence-band top and 2.48 eV below the conduction-band bottom. (0/−1) lies 1.04 eV above the valence-band top and 1.60 eV below the conduction-band bottom.", "Counting from the valence-band top, the study from r²SCAN's energies, in the same gap, has (0/−1) at 1.34 eV.", "At a charge of −1, it has 1 Ga at 1.88 Å and 3 Zn at 1.93 Å, where O had 1 Ga at 1.91 Å and 3 Zn at 2.02 Å. At a charge of 0, with one unpaired electron and 43% of the atoms' spin on one N, it has 3 Zn at 1.95 Å and 1 Ga at 1.95 Å, where O had 1 Ga at 1.91 Å and 3 Zn at 2.02 Å. At a charge of +1, with two unpaired electrons and 47% of the atoms' spin on two N, it has 1 Ga at 1.95 Å and 3 Zn at 1.96 to 1.98 Å, where O had 1 Ga at 1.91 Å and 3 Zn at 2.02 Å.", "HSE06 often makes so wide a gap too narrow, by a few tenths of an eV or, in the widest, by over 2 eV, so levels may lie further from one edge or both than is given, and one just inside the true gap may be missed."]}, "run_times": {"this_property": ["Our DFT code, r²SCAN single point (12 atoms, 72 k-points): 18 s on 4 vCPUs (AMD EPYC 7R43).", "Our DFT code, HSE06 single point (12 atoms, 64 k-points): 21 s on 16 vCPUs (AMD EPYC).", "Our DFT code, r²SCAN single point with band energies (12 atoms, 126 k-points, bands at 4 k-points): 10 s on 4 vCPUs (Intel Xeon Platinum 8375C).", "Our DFT code, r²SCAN DFPT Γ-point phonons, permittivity and Born charges with their ground state (12 atoms, 5×5×5 k-mesh, further k-points of its own for the field's response): 4.1 min on 4 vCPUs (Intel Xeon Platinum 8488C).", "pydefect, finite-size charge corrections, 16 runs: 2 to 4 s each on 4 vCPUs (AMD EPYC), summing to 46 s.", "Its runs, timed or not, include those on the perfect crystal, and the semilocal search for the defect's structures."]}}